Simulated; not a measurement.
{"formula": "HfZrZn", "space_group": "I4mm", "property": "orbital make-up of the electronic states", "method": {"name": "r²SCAN, with Löwdin's projections of the states", "program": "our DFT code", "known_error": "In our tests on 61 crystals, our DFT code and VASP agreed within 0.05 eV on a centre and 1 point on a share nine times in ten, but another choice of orbitals often changes a share by 10 to 60% of itself, and typically moves a centre by 0.1 eV, or by 0.3 for an early metal's d and 0.7 for a metal's p."}, "notes": ["Our DFT code projects the states on free atoms' orbitals, made orthogonal by Löwdin's method, and our own script averages over energy, so counts and shares are approximate.", "A shell's centre is the mean energy of the middle 80% of its filled states, over all its element's atoms, and its marks are the means around their 10% and 90% points. Its count includes its share of the bonds, so a formally empty shell has one too.", "In our tests against measurement (in arXiv:1505.05245 and arXiv:2007.11150), r²SCAN put the d states of Zn and Cd 1.6 to 3.2 eV too high.", "Energies are from the Fermi level, and states are counted down to −17 eV. A shell may have gaps between its marks, so its centre is a mean and needn't be a level. Weight in a distant band can pull a mark far out, and the centre too.", "Densities of states are of both spins, and are converged to about 5%, except beside narrow peaks and in dips. Those at the Fermi level are averaged over about 0.1 eV, so beside a steep edge they take in its tail.", "The rest of the states lies in shells that aren't named, such as most elements' outer s, or in no orbital, as between the atoms. Most metals' empty p shells aren't projected on, so their neighbours' counts and shares take in part of that weight.", "These states are calculated without spin–orbit coupling, which would split Hf 5d."], "values": {"filled_shells": {"Hf 5d": {"electrons_per_atom": 3.2, "centre_eV": -1.75, "lower_mark_eV": -4.3, "upper_mark_eV": -0.5}, "Zr 4d": {"electrons_per_atom": 3.2, "centre_eV": -1.63, "lower_mark_eV": -3.9, "upper_mark_eV": -0.4}, "Zn 3d": {"electrons_per_atom": 9.9, "centre_eV": -7.37, "lower_mark_eV": -7.5, "upper_mark_eV": -7.2}}, "states_at_the_fermi_level_per_eV_per_atom": 0.72, "mean_states_per_eV_per_atom_in_ranges_from_the_fermi_level": {"−1.5 to 0 eV": 0.85, "−0.3 to 0 eV": 0.72, "0 to 0.3 eV": 0.85, "0 to 1.5 eV": 0.85}, "shares_at_the_fermi_level_percent": {"Zr 4d": 38, "Hf 5d": 37, "Zn 3d": 1, "the rest": 24}, "states_at_the_fermi_level_per_eV_per_atom_of_its_element": {"Hf 5d": 0.8, "Zr 4d": 0.83, "Zn 3d": 0.016}}, "structure": {"cell": {"a": 3.26, "c": 11.277}, "sites": [["Hf", "2a", 0, 0, 0], ["Zr", "2a", 0, 0, 0.3145], ["Zn", "2a", 0, 0, 0.6536]], "relaxed_in": "r²SCAN", "starting_structure": "a calculated one from the Alexandria database"}, "ground_state": {"method": "r²SCAN", "program": "our DFT code", "energy_above_hull_meV_per_atom": 17, "magnetic_order": "none"}, "notes_on_the_results": {"notes": ["Within 1.5 eV of the Fermi level the density of states, per eV and atom and averaged over about 0.1 eV, is highest (2.01) at the upper end of that range. Within 1.5 eV of the Fermi level it is lowest (0.38) at +0.75 eV."]}, "run_times": {"this_property": ["Our DFT code, r²SCAN single point with density of states (3 atoms, 11×11×11 k-mesh, 21×21×21 k-mesh for the density of states): 50 s on 4 vCPUs (AMD EPYC)."]}}